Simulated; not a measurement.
{"formula": "Na2InPuI6", "space_group": "R3", "property": "relaxed structure and formation energy", "method": {"name": "r²SCAN+rVV10", "program": "dft", "known_error": "On compounds of Pa to Cm in our tests, with or without rVV10, it missed over 50 measured formation enthalpies by 0.07 to 0.08 eV per atom and 147 volumes by 2.2% on average."}, "notes": ["A learned potential took the relaxation's first steps, and DFT finished it. No distortion of lower symmetry was looked for, except any that an order of spins or orbitals brings, so the crystal may be unstable against one.", "The values with spin–orbit coupling rest on a further run, with no atom moved and the spins started along c. All the others leave it out. With Pa to Cm we haven't tested the coupling's effect on the formation energy against measurement, and it can differ much between functionals and between programs.", "The hull is built from a list of measured and predicted phases of these elements, in the same method. Most of those were relaxed by a learned potential and then loosely by DFT, which in a few left the potential's cell as it was.", "In our tests the cohesive energies of Th to Cm missed by up to 1 eV per atom.", "The density takes Pu's mass number as 244.", "A label such as Na1 counts that element's sites, in the structure's order.", "The formation energy is relative to bcc Na, fcc In, distorted δ-Pu (not its usual form, antiferromagnetic in r²SCAN+rVV10, unlike the real metal) and solid I₂.", "Our list of phases has no other structure of this formula, so none was compared.", "A partly filled 5f shell has several states in r²SCAN, and a calculation can end in one that is up to 0.1 eV per atom above the lowest, with another gap and another ranking of the magnetic orders.", "The moments on plutonium are the spins alone, without the orbital moment, which opposes the spin and is usually as large or larger. The real moments on plutonium, and their order, may be quite different, or they may vanish. With five 5f electrons plutonium's real moment is about 1 μB at most, and with six it is zero, so a larger spin here doesn't mean a larger real moment.", "Plutonium has no stable isotope, so this crystal is radioactive.", "r²SCAN+rVV10 can choose the wrong magnetic order, or give one to a crystal that really has none."], "caution": "Some of these results are doubtful; see the notes after them.", "structure": {"cell": {"a": 7.972, "c": 22.133}, "sites": [["Na", "3a", 0, 0, 0], ["Na", "3a", 0, 0, 0.4878], ["In", "3a", 0, 0, 0.1843], ["Pu", "3a", 0, 0, 0.6729], ["I", "9b", 0.003, 0.3409, 0.4148], ["I", "9b", 0.0118, 0.6316, 0.2519]], "relaxed_in": "r²SCAN+rVV10", "before_relaxation": {"source": "a calculated one from the Alexandria database", "space_group": "R3", "cell": {"a": 8.123, "c": 22.628}, "sites": [["Na", "3a", 0, 0, 0], ["Na", "3a", 0, 0, 0.4888], ["In", "3a", 0, 0, 0.186], ["Pu", "3a", 0, 0, 0.676], ["I", "9b", 0.0057, 0.3504, 0.4177], ["I", "9b", 0.022, 0.641, 0.256]]}}, "values": {"formation_energy_eV_per_atom": -1.222, "energy_above_hull_meV_per_atom": 37, "cohesive_energy_eV_per_atom": 2.96, "band_gap_eV": 0.84, "gap_is_direct": false, "least_direct_gap_eV": 0.89, "density_g_per_cm3": 4.77, "volume_Å3_per_atom": 40.61, "magnetic_order": "ferromagnetic", "kind_of_order_is_decided_in_this_method": false, "net_moment_μB_per_formula_unit": 5.0, "formation_energy_with_spin_orbit_eV_per_atom": -1.196, "band_gap_with_spin_orbit_eV": 0.84, "dimensions_of_bonding": 3, "is_polar": true, "nearest_neighbours_Å": {"Pu–I": 3.1, "Na–I": 3.15, "In–I": 3.34}, "neighbours": {"Na1": "6 I (3 at 3.15 and 3 at 3.21 Å) [NaI₆ octahedron, angles 84 to 94°]", "Na2": "6 I (3 at 3.15 and 3 at 3.25 Å) [NaI₆ octahedron, angles 81 to 96°]", "In": "6 I (3 at 3.34 and 3 at 3.49 Å) [InI₆ octahedron, angles 82 to 101°]", "Pu": "6 I (3 at 3.10 and 3 at 3.11 Å) [PuI₆ octahedron, angles 85 to 94°]", "I1": "1 Pu at 3.10 Å, 2 Na at 3.15 and 3.21 Å and 1 In at 3.49 Å", "I2": "1 Pu at 3.11 Å, 2 Na at 3.15 and 3.25 Å and 1 In at 3.34 Å"}, "lowest_mixture_of_other_formulas": [{"formula": "NaI", "space_group": "Fm-3m", "share_of_atoms": 0.4, "formation_energy_eV_per_atom": -1.472, "structure_is_from": "the Materials Project"}, {"formula": "PuI3", "space_group": "Cmcm", "share_of_atoms": 0.4, "formation_energy_eV_per_atom": -1.414, "structure_is_from": "the Materials Project"}, {"formula": "InI", "space_group": "Cmcm", "share_of_atoms": 0.2, "formation_energy_eV_per_atom": -0.522, "structure_is_from": "the Materials Project"}], "energy_above_that_mixture_meV_per_atom": 37}, "notes_on_the_results": {"notes": ["Through its 6 I, Na1 shares a face with 1 In, edges with 3 Pu, and corners with 6 Na (Na–I–Na 129 to 143°) and 3 In. Through its 6 I, Na2 shares a face with 1 Pu, edges with 3 In, and corners with 6 Na (Na–I–Na 129 to 143°) and 3 Pu. Through its 6 I, In shares a face with 1 Na, edges with 3 Na, and corners with 3 Na and 6 Pu. Through its 6 I, Pu shares a face with 1 Na, edges with 3 Na, and corners with 3 Na and 6 In.", "The magnetic order is undecided, since the lowest states are too close to rank with confidence.", "The gap depends on the order: in r²SCAN+rVV10 and on the same k-points, another state, with opposed spins and no net moment, has a gap that is 0.07 eV wider.", "A distortion to a lower symmetry shifts atoms by up to 0.03 Å, which is averaged out in the structure that is given.", "The band gap is indirect, from a point near k = (0.3, −0.01, 0.48) to the zone-boundary point k = (0, 0.5, 1). Both edges of the gap belong to the majority spin. The least direct gap within one spin lies at a point near k = (0.24, 0, 0.74). r²SCAN puts the filled 5f levels of plutonium too high and the empty ones too low, so the real gap may be much wider than r²SCAN's, as it was by 1.5 to 2 eV in our tests of three dioxides. Here k is in the reciprocal axes of the conventional cell.", "Spin–orbit coupling changes the gap by at most a third, and on average narrows the direct gaps by under a third of the least one, so the bands are taken not to be inverted by it."]}, "run_times": {"relaxation_and_ground_state": ["The learned potential PET-OMat, first guess at the structure, which DFT may not use (10 atoms): 10 s on 4 vCPUs (AMD EPYC).", "r²SCAN+rVV10 single point, 2 runs (10 atoms, spin-polarised): 96 s (50 k-points, light settings) and 2.1 min (25 k-points) on 4 vCPUs (Intel Xeon).", "r²SCAN+rVV10 single point, 7 runs (spin-polarised): from 29 s (20 atoms, 25 k-points, light settings) to 13 min (20 atoms, 32 k-points, light settings) on 16 vCPUs, summing to 34 min.", "r²SCAN+rVV10 relaxation, 5 runs (spin-polarised): from 2.1 min (10 atoms, 100 k-points, 2 steps) to 46 min (20 atoms, 24 k-points, 11 steps) on 16 vCPUs (Intel Xeon), summing to 99 min.", "r²SCAN+rVV10 single point with band energies, 4 runs (10 atoms, spin-polarised): from 4.8 min (48 k-points, bands at 18 k-points) to 9.1 min (120 k-points, bands at 200 k-points) on 16 vCPUs (Intel Xeon), summing to 27 min.", "r²SCAN+rVV10+SOC single point with band energies, 2 runs (10 atoms, 48 k-points): 29 min (with a search for the band edges over many further k-points) and 32 min (bands at 18 k-points) on 16 vCPUs.", "Together these used 59 vCPU-hours."]}}